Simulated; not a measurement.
{"material": "Ti₂AlC on Ga₂AsSb(110)", "family": "semiconductors under one contact", "design": {"semiconductor": "Ga2AsSb", "face": "(110)", "contact": "Ti2AlC"}, "name": "Ti₂AlC on Ga₂AsSb(110)", "semiconductor": "Ga2AsSb", "semiconductor_face": "(110)", "contact": "Ti2AlC", "contact_structure": "MAX phase", "contact_space_group": "P6_3/mmc", "spin": "none, so any magnetic order is left out", "terminating_element": null, "segregated_element": null, "method": "Periodic cells of alternating semiconductor and contact, each with two interfaces and its own orientation of the contact, which takes the strain. The learned potential PET-MAD chose each cell's endings and arrangement. Our DFT code then relaxed all but the semiconductor's middle in r²SCAN (PAW, 480 eV). A barrier joins r²SCAN's Fermi level to the bulk's HSE06 band edges through the electrostatic potential in that middle, with spin–orbit coupling in the valence edge. It and the interface energy are means of the cell's two interfaces. The interface energy is against the bulk semiconductor and the strained contact, whose strain energy is the learned potential's, at the chemical potentials given, which are in the middle of any range that is left free, and against the pure element for any added atoms. That with no reservoir has each cell at the potentials that favour it least, of those that the two crystals allow with the difference between the two mixed elements held as given. A relaxation has settled once its forces are under 0.12 eV/Å and the next step promises under 0.03 eV, or once they are under 0.35 eV/Å and two steps have gained under 0.03 eV.", "check_against_measurements": {"summary": "The calculated electron barriers were compared with 84 published values, for cleanly laid metals and a few silicides on 16 semiconductors, and their difference between two semiconductors under one contact was 0.42 eV off (root mean square), or 0.38 eV without two partly finished cases. Diamond, SiC, GaN and ZnO were then set aside, as their barriers had been 0.6 to 1.2 eV off in separate checks of changing the contact, and on the other eleven it was 0.30 eV off, against 0.58 eV for predicting none, with barriers that were 0.16 eV too low on average, and nearly 0.4 eV on ZnS, ZnTe and CdTe. The difference between two contacts on one III–V crystal was worse than predicting none, and so was that between two nitrides or other such compounds on Si or Ge. On Ge, counting a later comparison, six of the seven contacts that were calculated under 0.35 eV measure 0.49 to 0.60. The ordered alloys, InAs, GaSb, AlSb, AlP, BP, BAs, BeTe, CdSe, the polar faces of CdS, compound contacts on any of these but Si and Ge, hole barriers, interface energies and the effect of changing the face are unchecked.", "properties": {"electron barrier": {"bar": "missed, with an error in a change of 0.42 eV, against a bar of 0.40 and 1.50 for predicting no change, once two partly finished cases are counted", "least_change_taken_as_resolved": "0.45 eV"}}, "failed": {"a barrier's change between two contacts on one III–V crystal": "an error in a change of 0.22 eV, against a bar of 0.40 and 0.17 for predicting no change", "a barrier's change between two nitrides or other such compounds on Si or Ge": "an error in a change of 0.36 eV, against a bar of 0.40 and 0.26 for predicting no change"}}, "notes": ["arsenic's chemical potential is against its layers as r²SCAN relaxed them, which lie much further apart than in grey arsenic", "every interface is clean and at 0 K; the search lets the outer 3 to 4 Å of each crystal mix, which for a reactive metal can take up most or all of the contact, as that may be only 11 Å thick", "the search is short and can miss the lowest arrangement, and the barriers have no image lowering or band bending", "the k-mesh is shifted to leave out the zone's centre, so states at a band's very edge aren't sampled; a negative barrier means that the Fermi level lies in the band, and its size is rough", "VASP supplied the band edges' small steps from the k-mesh to the true extrema, and the spin–orbit shift", "the two mixed elements' chemical potentials differ as the energies of formation of GaAs and GaSb do, or as nearly as the contact allows", "Ga₂AsSb is an ordered crystal, which stands for the alloy with equal parts", "a parent compound's calculated gap is 0.2 to 0.4 eV too narrow, so this crystal's is probably narrower than the real alloy's"], "caution": "Some of these results are doubtful; see the notes after them.", "electron_barrier_eV": 0.01, "hole_barrier_eV": 0.4, "hse06_band_gap_eV": 0.41, "interface_energy_J_per_m2": -0.17, "interface_energy_with_no_reservoir_J_per_m2": 0.94, "values_are": "means over the cells", "cells_without_a_result": 0, "barrier_standard_error_eV": 0.14, "barrier_standard_error_is": "from the 0.14 eV by which such a contact's cells usually scatter", "chemical_potentials_against_the_elements_eV": {"Ga": -0.2, "As": -0.63, "Sb": -0.2, "Ti": -0.55, "Al": -1.1, "C": -1.1}, "cells": [{"contact_face": "(0001)", "contact_strains_percent": [5.2, -3.4], "area_angstrom2": 98.6, "formula": "C48Al36As27Ga53Sb28Ti96", "electron_barrier_eV": 0.01, "hole_barrier_eV": 0.4, "interface_energy_J_per_m2": -0.17, "k_mesh": [4, 2, 1], "largest_force_eV_per_angstrom": 0.092, "relaxation_settled": true, "thickest_mixed_layer_angstrom": 0.0, "contact_atoms": 180, "contact_atoms_over_3.6_angstrom_from_the_semiconductors": 141, "structure_from_the_learned_potential": {"lattice_angstrom": [[0.0, 5.905, 0.0], [-16.703, 0.0, 0.0], [6.254, -1.072, 52.679]], "species": ["Ti", "Ti", "Ti", "Ti", "Ti", "Ti", "Ti", "Ti", "Ti", "Ti", "Ti", "Ti", "C", "C", "C", "C", "C", "C", "C", "C", "C", "C", "C", "C", "Ti", "Ti", "Ti", "Ti", "Ti", "Ti", "Ti", "Ti", "Ti", "Ti", "Ti", "Ti", "As", "As", "Ga", "Ga", "Ga", "Sb", "Sb", "Ga", "Sb", "Sb", "As", "As", "Ga", "As", "Ga", "As", "Ga", "Ga", "Ga", "Ga", "Ga", "Sb", "Ga", "Sb", "Sb", "Sb", "As", "Ga", "As", "Ga", "As", "Ga", "As", "Ga", "Ga", "Sb", "Ga", "Sb", "Ga", "Sb", "Ga", "Sb", "As", "Ga", "As", "Ga", "As", "Ga", "As", "Ga", "Ga", "Sb", "Ga", "Sb", "Ga", "Sb", "Ga", "Sb", "As", "Ga", "As", "Ga", "As", "Ga", "As", "Ga", "Ga", "Sb", "Ga", "Sb", "Ga", "Sb", "Ga", "Sb", "As", "As", "As", "As", "Ga", "Ga", "Ga", "Ga", "Ga", "Ga", "Ga", "Sb", "Sb", "Ga", "Sb", "Sb", "Ga", "Ga", "As", "As", "As", "As", "Ga", "Ga", "Sb", "Sb", "Sb", "Ga", "Ga", "Ga", "Sb", "Ga", "Ga", "As", "Ti", "Ti", "Ti", "Ti", "Ti", "Ti", "Ti", "Ti", "Ti", "Ti", "Ti", "Ti", "C", "C", "C", "C", "C", "C", "C", "C", "C", "C", "C", "C", "Ti", "Ti", "Ti", "Ti", "Ti", "Ti", "Ti", "Ti", "Ti", "Ti", "Ti", "Ti", "Al", "Al", "Al", "Al", "Al", "Al", "Al", "Al", "Al", "Al", "Al", "Al", "Ti", "Ti", "Ti", "Ti", "Ti", "Ti", "Ti", "Ti", "Ti", "Ti", "Ti", "Ti", "C", "C", "C", "C", "C", "C", "C", "C", "C", "C", "C", "C", "Ti", "Ti", "Ti", "Ti", "Ti", "Ti", "Ti", "Ti", "Ti", "Ti", "Ti", "Ti", "Al", "Al", "Al", "Al", "Al", "Al", "Al", "Al", "Al", "Al", "Al", "Al", "Ti", "Ti", "Ti", "Ti", "Ti", "Ti", "Ti", "Ti", "Ti", "Ti", "Ti", "Ti", "C", "C", "C", "C", "C", "C", "C", "C", "C", "C", "C", "C", "Ti", "Ti", "Ti", "Ti", "Ti", "Ti", "Ti", "Ti", "Ti", "Ti", "Ti", "Ti", "Al", "Al", "Al", "Al", "Al", "Al", "Al", "Al", "Al", "Al", "Al", "Al"], "cartesian_positions_angstrom": [[-3.977, 5.227, -16.257], [-3.979, 2.283, -16.255], [-1.186, 0.816, -16.236], [-1.188, 3.771, -16.232], [-6.78, 0.796, -16.213], [-6.776, 3.76, -16.205], [-15.111, 2.308, -16.185], [-15.096, 5.259, -16.183], [-12.338, 3.779, -16.162], [-12.33, 0.824, -16.163], [-9.544, 2.297, -16.157], [-9.545, 5.251, -16.153], [-2.131, 2.287, -15.139], [-4.909, 0.796, -15.119], [-4.896, 3.75, -15.1], [-2.133, 5.237, -15.095], [-16.064, 3.792, -15.059], [-7.69, 2.279, -15.036], [-16.048, 0.834, -15.044], [-10.474, 3.785, -15.012], [-7.681, 5.225, -15.026], [-13.281, 2.302, -15.013], [-13.259, 5.248, -15.014], [-10.474, 0.829, -15.001], [-0.316, 5.276, -13.987], [-3.077, 0.803, -14.0], [-5.847, 2.268, -13.989], [-3.058, 3.752, -13.971], [-5.795, 5.225, -13.935], [-0.297, 2.326, -13.919], [-11.442, 2.326, -13.887], [-11.41, 5.276, -13.867], [-14.263, 3.773, -13.858], [-8.573, 0.802, -13.865], [-14.174, 0.814, -13.872], [-8.62, 3.746, -13.838], [-6.631, 3.664, -11.992], [-12.303, 1.011, -11.835], [-15.619, 4.882, -11.733], [-3.766, 5.392, -11.724], [-12.844, 4.475, -11.705], [-2.216, 2.064, -11.767], [-9.738, 2.146, -11.638], [-8.935, 5.276, -11.563], [-15.361, 1.943, -11.637], [-6.382, 0.804, -11.588], [-16.609, 4.499, -9.392], [-4.072, 4.542, -9.395], [-6.298, 3.36, -9.5], [-12.57, 4.136, -9.302], [-2.013, 3.159, -9.393], [-8.472, 4.594, -9.203], [-14.718, 2.925, -9.235], [-10.364, 3.049, -9.202], [-12.541, 5.706, -7.355], [-0.028, 5.797, -7.283], [-4.17, 5.882, -7.296], [-6.24, 1.598, -7.432], [-8.306, 5.928, -7.18], [-2.06, 1.515, -7.348], [-10.475, 1.392, -7.246], [-14.622, 1.349, -7.225], [-12.527, 4.429, -5.22], [-14.615, 3.055, -5.22], [-8.351, 4.429, -5.22], [-10.439, 3.055, -5.22], [-4.176, 4.429, -5.22], [-6.264, 3.055, -5.22], [-16.703, 4.429, -5.22], [-2.088, 3.055, -5.22], [-12.527, 5.803, -3.132], [-14.615, 1.476, -3.132], [-8.351, 5.803, -3.132], [-10.439, 1.476, -3.132], [-4.176, 5.803, -3.132], [-6.264, 1.476, -3.132], [-16.703, 5.803, -3.132], [-2.088, 1.476, -3.132], [-12.527, 4.429, -1.044], [-14.615, 3.055, -1.044], [-8.351, 4.429, -1.044], [-10.439, 3.055, -1.044], [-4.176, 4.429, -1.044], [-6.264, 3.055, -1.044], [-16.703, 4.429, -1.044], [-2.088, 3.055, -1.044], [-12.527, 5.803, 1.044], [-14.615, 1.476, 1.044], [-8.351, 5.803, 1.044], [-10.439, 1.476, 1.044], [-4.176, 5.803, 1.044], [-6.264, 1.476, 1.044], [-16.703, 5.803, 1.044], [-2.088, 1.476, 1.044], [-12.527, 4.429, 3.132], [-14.615, 3.055, 3.132], [-8.351, 4.429, 3.132], [-10.439, 3.055, 3.132], [-4.176, 4.429, 3.132], [-6.264, 3.055, 3.132], [-16.703, 4.429, 3.132], [-2.088, 3.055, 3.132], [-12.527, 5.803, 5.22], [-14.615, 1.476, 5.22], [-8.351, 5.803, 5.22], [-10.439, 1.476, 5.22], [-4.176, 5.803, 5.22], [-6.264, 1.476, 5.22], [-16.703, 5.803, 5.22], [-2.088, 1.476, 5.22], [-12.552, 4.417, 7.289], [-16.686, 4.413, 7.288], [-8.327, 4.414, 7.301], [-4.198, 4.417, 7.309], [-10.439, 3.082, 7.282], [-2.092, 3.074, 7.287], [-14.621, 3.018, 7.331], [-6.258, 3.002, 7.361], [-12.569, 5.833, 9.324], [-8.336, 5.826, 9.344], [-16.698, 5.781, 9.356], [-10.451, 1.411, 9.289], [-2.077, 1.406, 9.304], [-4.174, 5.797, 9.382], [-14.638, 1.507, 9.49], [-6.261, 1.485, 9.544], [-10.434, 3.072, 11.224], [-2.068, 2.945, 11.354], [-12.424, 4.474, 11.385], [-8.464, 4.476, 11.404], [-4.075, 4.355, 11.411], [-0.079, 4.397, 11.422], [-14.578, 3.165, 11.58], [-6.29, 3.192, 11.589], [-1.993, 1.52, 13.651], [-14.484, 1.192, 13.66], [-10.298, 2.337, 13.732], [-12.074, 5.231, 13.754], [-3.642, 5.009, 13.752], [-0.311, 5.258, 13.765], [-6.383, 5.865, 13.768], [-9.171, 5.061, 13.797], [-14.636, 4.015, 14.02], [-6.209, 2.745, 14.017], [-7.959, 2.719, 15.936], [-16.285, 1.243, 15.958], [-5.154, 4.227, 15.956], [-10.694, 4.156, 15.977], [-5.16, 1.257, 15.978], [-2.318, 5.689, 15.988], [-13.515, 5.621, 16.008], [-13.519, 2.681, 16.02], [-10.716, 1.143, 16.033], [-2.36, 2.783, 16.038], [-16.284, 4.191, 16.086], [-7.93, 5.658, 16.091], [-4.21, 2.739, 17.105], [-4.208, 5.691, 17.121], [-12.561, 1.201, 17.13], [-7.002, 4.176, 17.133], [-12.56, 4.154, 17.144], [-6.994, 1.255, 17.142], [-15.358, 5.671, 17.149], [-1.431, 1.268, 17.147], [-9.794, 2.671, 17.155], [-15.342, 2.691, 17.165], [-1.428, 4.221, 17.17], [-9.782, 5.619, 17.183], [-3.29, 1.258, 18.268], [-6.055, 2.725, 18.273], [-11.638, 2.684, 18.282], [-3.292, 4.217, 18.282], [-6.054, 5.67, 18.285], [-0.495, 2.723, 18.296], [-14.415, 1.217, 18.298], [-8.847, 1.22, 18.294], [-11.639, 5.629, 18.296], [-8.854, 4.151, 18.3], [-0.504, 5.694, 18.304], [-14.416, 4.178, 18.307], [-13.464, 5.653, 20.566], [-13.46, 2.698, 20.564], [-16.244, 1.239, 20.566], [-2.343, 5.676, 20.557], [-16.249, 4.193, 20.568], [-2.342, 2.72, 20.558], [-5.11, 1.243, 20.552], [-7.888, 5.651, 20.561], [-5.114, 4.19, 20.554], [-7.882, 2.699, 20.559], [-10.688, 1.219, 20.562], [-10.689, 4.167, 20.562], [-11.635, 5.65, 22.834], [-11.635, 2.697, 22.835], [-14.419, 1.224, 22.835], [-0.502, 5.657, 22.832], [-14.419, 4.176, 22.834], [-0.502, 2.704, 22.832], [-3.285, 1.23, 22.832], [-6.066, 5.656, 22.83], [-3.285, 4.182, 22.831], [-6.066, 2.703, 22.831], [-8.85, 1.222, 22.83], [-8.85, 4.175, 22.83], [-12.568, 1.221, 23.974], [-12.568, 4.174, 23.974], [-15.353, 2.7, 23.973], [-1.435, 1.227, 23.971], [-15.353, 5.653, 23.973], [-1.435, 4.179, 23.971], [-4.218, 2.704, 23.971], [-7.0, 1.224, 23.97], [-4.218, 5.656, 23.97], [-7.0, 4.177, 23.97], [-9.783, 2.698, 23.971], [-9.783, 5.65, 23.97], [-13.502, 5.652, 25.114], [-13.502, 2.699, 25.114], [-16.287, 1.225, 25.113], [-2.368, 5.656, 25.112], [-16.288, 4.178, 25.113], [-2.368, 2.704, 25.113], [-5.151, 1.227, 25.112], [-7.933, 5.653, 25.111], [-5.151, 4.18, 25.112], [-7.933, 2.701, 25.111], [-10.716, 1.222, 25.113], [-10.716, 4.175, 25.113], [-11.67, 5.655, 27.384], [-11.67, 2.702, 27.384], [-14.459, 1.226, 27.384], [-0.542, 5.656, 27.385], [-14.459, 4.178, 27.384], [-0.542, 2.703, 27.385], [-3.325, 1.228, 27.386], [-6.104, 5.657, 27.387], [-3.325, 4.181, 27.386], [-6.104, 2.705, 27.387], [-8.884, 1.227, 27.385], [-8.884, 4.18, 27.385], [-13.507, 5.654, 29.654], [-13.507, 2.701, 29.653], [-16.295, 1.224, 29.656], [-2.377, 5.655, 29.66], [-16.295, 4.177, 29.656], [-2.377, 2.702, 29.66], [-5.156, 1.227, 29.663], [-7.935, 5.656, 29.66], [-5.156, 4.179, 29.663], [-7.935, 2.703, 29.66], [-10.718, 1.226, 29.654], [-10.718, 4.179, 29.654], [-12.57, 1.224, 30.79], [-12.57, 4.177, 30.79], [-15.359, 2.699, 30.792], [-1.442, 1.224, 30.798], [-15.359, 5.652, 30.793], [-1.442, 4.177, 30.797], [-4.223, 2.702, 30.804], [-7.002, 1.226, 30.802], [-4.223, 5.655, 30.804], [-7.002, 4.179, 30.802], [-9.784, 2.702, 30.794], [-9.784, 5.655, 30.794], [-11.636, 5.654, 31.932], [-11.636, 2.702, 31.931], [-14.426, 1.224, 31.933], [-0.51, 5.653, 31.938], [-14.426, 4.176, 31.933], [-0.51, 2.7, 31.937], [-3.292, 1.226, 31.945], [-6.072, 5.656, 31.948], [-3.292, 4.179, 31.945], [-6.072, 2.704, 31.948], [-8.853, 1.227, 31.939], [-8.852, 4.18, 31.939], [-13.463, 5.645, 34.182], [-13.463, 2.698, 34.182], [-16.282, 1.22, 34.199], [-2.358, 5.654, 34.226], [-16.281, 4.168, 34.201], [-2.356, 2.703, 34.229], [-5.12, 1.23, 34.236], [-7.895, 5.663, 34.226], [-5.119, 4.182, 34.237], [-7.899, 2.709, 34.224], [-10.664, 1.226, 34.2], [-10.661, 4.179, 34.198]]}, "structure_relaxed_in_r2scan": {"lattice_angstrom": [[0.0, 5.905, 0.0], [-16.703, 0.0, 0.0], [6.231, -1.019, 52.622]], "species": ["Ti", "Ti", "Ti", "Ti", "Ti", "Ti", "Ti", "Ti", "Ti", "Ti", "Ti", "Ti", "C", "C", "C", "C", "C", "C", "C", "C", "C", "C", "C", "C", "Ti", "Ti", "Ti", "Ti", "Ti", "Ti", "Ti", "Ti", "Ti", "Ti", "Ti", "Ti", "As", "As", "Ga", "Ga", "Ga", "Sb", "Sb", "Ga", "Sb", "Sb", "As", "As", "Ga", "As", "Ga", "As", "Ga", "Ga", "Ga", "Ga", "Ga", "Sb", "Ga", "Sb", "Sb", "Sb", "As", "Ga", "As", "Ga", "As", "Ga", "As", "Ga", "Ga", "Sb", "Ga", "Sb", "Ga", "Sb", "Ga", "Sb", "As", "Ga", "As", "Ga", "As", "Ga", "As", "Ga", "Ga", "Sb", "Ga", "Sb", "Ga", "Sb", "Ga", "Sb", "As", "Ga", "As", "Ga", "As", "Ga", "As", "Ga", "Ga", "Sb", "Ga", "Sb", "Ga", "Sb", "Ga", "Sb", "As", "As", "As", "As", "Ga", "Ga", "Ga", "Ga", "Ga", "Ga", "Ga", "Sb", "Sb", "Ga", "Sb", "Sb", "Ga", "Ga", "As", "As", "As", "As", "Ga", "Ga", "Sb", "Sb", "Sb", "Ga", "Ga", "Ga", "Sb", "Ga", "Ga", "As", "Ti", "Ti", "Ti", "Ti", "Ti", "Ti", "Ti", "Ti", "Ti", "Ti", "Ti", "Ti", "C", "C", "C", "C", "C", "C", "C", "C", "C", "C", "C", "C", "Ti", "Ti", "Ti", "Ti", "Ti", "Ti", "Ti", "Ti", "Ti", "Ti", "Ti", "Ti", "Al", "Al", "Al", "Al", "Al", "Al", "Al", "Al", "Al", "Al", "Al", "Al", "Ti", "Ti", "Ti", "Ti", "Ti", "Ti", "Ti", "Ti", "Ti", "Ti", "Ti", "Ti", "C", "C", "C", "C", "C", "C", "C", "C", "C", "C", "C", "C", "Ti", "Ti", "Ti", "Ti", "Ti", "Ti", "Ti", "Ti", "Ti", "Ti", "Ti", "Ti", "Al", "Al", "Al", "Al", "Al", "Al", "Al", "Al", "Al", "Al", "Al", "Al", "Ti", "Ti", "Ti", "Ti", "Ti", "Ti", "Ti", "Ti", "Ti", "Ti", "Ti", "Ti", "C", "C", "C", "C", "C", "C", "C", "C", "C", "C", "C", "C", "Ti", "Ti", "Ti", "Ti", "Ti", "Ti", "Ti", "Ti", "Ti", "Ti", "Ti", "Ti", "Al", "Al", "Al", "Al", "Al", "Al", "Al", "Al", "Al", "Al", "Al", "Al"], "cartesian_positions_angstrom": [[-3.97, 5.189, -16.246], [-3.957, 2.24, -16.237], [-1.172, 0.774, -16.205], [-1.173, 3.726, -16.208], [-6.77, 0.758, -16.2], [-6.772, 3.724, -16.201], [-15.107, 2.26, -16.154], [-15.091, 5.211, -16.147], [-12.325, 3.746, -16.141], [-12.327, 0.782, -16.147], [-9.535, 2.269, -16.128], [-9.53, 5.219, -16.126], [-2.129, 2.244, -15.108], [-4.884, 0.752, -15.096], [-4.886, 3.71, -15.094], [-2.129, 5.195, -15.072], [-16.043, 3.742, -15.012], [-7.676, 2.246, -15.015], [-16.042, 0.784, -15.008], [-10.455, 3.757, -14.972], [-7.665, 5.192, -15.006], [-13.266, 2.26, -15.002], [-13.239, 5.208, -14.976], [-10.464, 0.803, -14.974], [-0.296, 5.213, -13.949], [-3.063, 0.749, -13.98], [-5.821, 2.227, -14.002], [-3.056, 3.716, -13.968], [-5.794, 5.183, -13.948], [-0.296, 2.27, -13.911], [-11.427, 2.29, -13.882], [-11.405, 5.25, -13.85], [-14.195, 3.724, -13.825], [-8.557, 0.766, -13.851], [-14.157, 0.774, -13.855], [-8.584, 3.715, -13.826], [-6.514, 3.562, -11.965], [-12.426, 1.15, -11.78], [-15.548, 4.95, -11.716], [-3.72, 5.32, -11.736], [-12.69, 4.507, -11.668], [-2.241, 2.109, -11.784], [-9.696, 2.112, -11.633], [-9.402, 5.209, -11.622], [-15.397, 1.979, -11.643], [-6.384, 0.728, -11.597], [-16.606, 4.515, -9.398], [-4.066, 4.549, -9.374], [-6.356, 3.468, -9.463], [-12.588, 4.093, -9.271], [-2.014, 3.142, -9.394], [-8.574, 4.633, -9.255], [-14.758, 2.913, -9.221], [-10.377, 2.995, -9.198], [-12.534, 5.68, -7.353], [-0.017, 5.79, -7.276], [-4.173, 5.905, -7.297], [-6.26, 1.622, -7.453], [-8.32, 5.917, -7.196], [-2.047, 1.518, -7.336], [-10.483, 1.382, -7.221], [-14.608, 1.34, -7.216], [-12.527, 4.429, -5.22], [-14.615, 3.055, -5.22], [-8.351, 4.429, -5.22], [-10.439, 3.055, -5.22], [-4.176, 4.429, -5.22], [-6.264, 3.055, -5.22], [-16.703, 4.429, -5.22], [-2.088, 3.055, -5.22], [-12.527, 5.803, -3.132], [-14.615, 1.476, -3.132], [-8.351, 5.803, -3.132], [-10.439, 1.476, -3.132], [-4.176, 5.803, -3.132], [-6.264, 1.476, -3.132], [-16.703, 5.803, -3.132], [-2.088, 1.476, -3.132], [-12.527, 4.429, -1.044], [-14.615, 3.055, -1.044], [-8.351, 4.429, -1.044], [-10.439, 3.055, -1.044], [-4.176, 4.429, -1.044], [-6.264, 3.055, -1.044], [-16.703, 4.429, -1.044], [-2.088, 3.055, -1.044], [-12.527, 5.803, 1.044], [-14.615, 1.476, 1.044], [-8.351, 5.803, 1.044], [-10.439, 1.476, 1.044], [-4.176, 5.803, 1.044], [-6.264, 1.476, 1.044], [-16.703, 5.803, 1.044], [-2.088, 1.476, 1.044], [-12.527, 4.429, 3.132], [-14.615, 3.055, 3.132], [-8.351, 4.429, 3.132], [-10.439, 3.055, 3.132], [-4.176, 4.429, 3.132], [-6.264, 3.055, 3.132], [-16.703, 4.429, 3.132], [-2.088, 3.055, 3.132], [-12.527, 5.803, 5.22], [-14.615, 1.476, 5.22], [-8.351, 5.803, 5.22], [-10.439, 1.476, 5.22], [-4.176, 5.803, 5.22], [-6.264, 1.476, 5.22], [-16.703, 5.803, 5.22], [-2.088, 1.476, 5.22], [-12.554, 4.424, 7.297], [-16.665, 4.406, 7.277], [-8.316, 4.411, 7.29], [-4.203, 4.418, 7.299], [-10.442, 3.092, 7.293], [-2.091, 3.096, 7.283], [-14.606, 2.999, 7.355], [-6.248, 2.996, 7.367], [-12.552, 5.804, 9.369], [-8.321, 5.84, 9.318], [-16.686, 5.775, 9.343], [-10.447, 1.408, 9.289], [-2.074, 1.37, 9.242], [-4.164, 5.77, 9.392], [-14.618, 1.511, 9.539], [-6.238, 1.486, 9.549], [-10.379, 3.048, 11.249], [-2.045, 2.865, 11.304], [-12.379, 4.445, 11.431], [-8.454, 4.503, 11.37], [-4.03, 4.302, 11.406], [-0.128, 4.377, 11.374], [-14.592, 3.191, 11.644], [-6.284, 3.245, 11.566], [-1.811, 1.606, 13.688], [-14.565, 1.136, 13.691], [-9.99, 2.291, 13.766], [-11.989, 5.301, 13.78], [-3.493, 4.77, 13.784], [-0.521, 5.103, 13.748], [-6.31, 5.846, 13.739], [-9.228, 5.102, 13.753], [-14.672, 4.103, 13.983], [-6.205, 2.734, 13.995], [-7.963, 2.742, 15.962], [-16.307, 1.239, 15.956], [-5.167, 4.238, 15.978], [-10.718, 4.163, 15.958], [-5.197, 1.275, 16.006], [-2.34, 5.702, 15.977], [-13.496, 5.629, 15.999], [-13.547, 2.69, 16.022], [-10.758, 1.162, 16.035], [-2.379, 2.795, 16.027], [-16.315, 4.192, 16.048], [-7.954, 5.678, 16.056], [-4.228, 2.755, 17.097], [-4.221, 5.706, 17.111], [-12.589, 1.212, 17.128], [-7.026, 4.204, 17.123], [-12.577, 4.162, 17.134], [-7.021, 1.268, 17.118], [-15.378, 5.669, 17.128], [-1.461, 1.279, 17.134], [-9.823, 2.687, 17.134], [-15.362, 2.696, 17.128], [-1.454, 4.232, 17.156], [-9.806, 5.635, 17.151], [-3.304, 1.27, 18.256], [-6.09, 2.741, 18.272], [-11.659, 2.696, 18.271], [-3.323, 4.233, 18.274], [-6.081, 5.688, 18.277], [-0.513, 2.727, 18.277], [-14.442, 1.216, 18.28], [-8.87, 1.24, 18.277], [-11.669, 5.632, 18.287], [-8.879, 4.168, 18.283], [-0.522, 5.704, 18.281], [-14.44, 4.182, 18.286], [-13.44, 5.656, 20.544], [-13.438, 2.706, 20.54], [-16.214, 1.253, 20.541], [-2.31, 5.69, 20.538], [-16.218, 4.207, 20.542], [-2.308, 2.73, 20.536], [-5.082, 1.252, 20.53], [-7.866, 5.657, 20.534], [-5.09, 4.203, 20.536], [-7.866, 2.703, 20.535], [-10.648, 1.228, 20.54], [-10.652, 4.176, 20.542], [-11.649, 5.662, 22.807], [-11.65, 2.71, 22.81], [-14.434, 1.235, 22.809], [-0.517, 5.669, 22.806], [-14.435, 4.187, 22.81], [-0.515, 2.716, 22.806], [-3.299, 1.242, 22.808], [-6.08, 5.67, 22.806], [-3.298, 4.195, 22.806], [-6.081, 2.716, 22.805], [-8.866, 1.235, 22.807], [-8.866, 4.188, 22.806], [-12.58, 1.234, 23.95], [-12.581, 4.187, 23.95], [-15.366, 2.712, 23.951], [-1.447, 1.24, 23.948], [-15.366, 5.665, 23.95], [-1.447, 4.192, 23.948], [-4.23, 2.718, 23.948], [-7.012, 1.238, 23.947], [-4.23, 5.67, 23.948], [-7.012, 4.191, 23.946], [-9.796, 2.711, 23.949], [-9.796, 5.664, 23.949], [-13.51, 5.664, 25.092], [-13.511, 2.711, 25.092], [-16.297, 1.237, 25.091], [-2.377, 5.668, 25.09], [-16.297, 4.19, 25.091], [-2.377, 2.716, 25.091], [-5.16, 1.24, 25.09], [-7.942, 5.666, 25.089], [-5.16, 4.192, 25.09], [-7.942, 2.714, 25.089], [-10.726, 1.234, 25.091], [-10.726, 4.187, 25.092], [-11.719, 5.663, 27.364], [-11.718, 2.71, 27.364], [-14.508, 1.234, 27.363], [-0.592, 5.664, 27.364], [-14.507, 4.186, 27.363], [-0.591, 2.711, 27.364], [-3.373, 1.237, 27.365], [-6.151, 5.667, 27.366], [-3.373, 4.19, 27.365], [-6.153, 2.714, 27.366], [-8.931, 1.236, 27.365], [-8.932, 4.189, 27.365], [-13.51, 5.662, 29.634], [-13.51, 2.71, 29.634], [-16.299, 1.233, 29.635], [-2.38, 5.664, 29.64], [-16.298, 4.185, 29.635], [-2.38, 2.711, 29.64], [-5.161, 1.236, 29.644], [-7.938, 5.664, 29.642], [-5.162, 4.188, 29.644], [-7.938, 2.712, 29.642], [-10.722, 1.234, 29.637], [-10.722, 4.186, 29.637], [-12.578, 1.233, 30.774], [-12.578, 4.186, 30.775], [-15.368, 2.708, 30.774], [-1.45, 1.234, 30.781], [-15.367, 5.661, 30.774], [-1.45, 4.186, 30.781], [-4.23, 2.712, 30.784], [-7.009, 1.236, 30.788], [-4.231, 5.665, 30.785], [-7.008, 4.188, 30.787], [-9.791, 2.711, 30.778], [-9.791, 5.663, 30.778], [-11.645, 5.662, 31.917], [-11.645, 2.709, 31.916], [-14.434, 1.231, 31.913], [-0.518, 5.662, 31.918], [-14.436, 4.184, 31.914], [-0.519, 2.708, 31.919], [-3.301, 1.236, 31.926], [-6.079, 5.664, 31.932], [-3.301, 4.189, 31.925], [-6.078, 2.712, 31.932], [-8.861, 1.235, 31.923], [-8.859, 4.188, 31.921], [-13.423, 5.65, 34.156], [-13.424, 2.703, 34.155], [-16.232, 1.228, 34.172], [-2.329, 5.674, 34.204], [-16.24, 4.18, 34.169], [-2.335, 2.722, 34.202], [-5.081, 1.241, 34.213], [-7.867, 5.666, 34.205], [-5.08, 4.19, 34.214], [-7.862, 2.717, 34.207], [-10.623, 1.235, 34.182], [-10.617, 4.186, 34.184]]}}], "notes_on_the_results": {"notes": ["at electron barriers under 0.19 eV the Fermi level is inside r²SCAN's own conduction band, whose electrons may hold the barrier up", "a negative interface energy may mean that the two crystals gain by reacting, or may come from where a free chemical potential was put in its range. The barrier is that of the arrangements found, and another search could give a different one", "the search could add or remove atoms at the chemical potentials given, as if from a reservoir, and the interface energy includes what that gained; had the two crystals been their only source, with pure elements left over or the alloy's proportions shifted, the same cells would give 0.94 J/m², or less if those elements reacted in turn"]}, "run_times": ["structure search with the learned potential PET-MAD (288 atoms): 1,489 s on 16 vCPUs (AMD EPYC).", "r²SCAN relaxation in our DFT code (288 atoms): 804 s on 60 vCPUs (AMD EPYC).", "r²SCAN single point in our DFT code (288 atoms): 771 s on 60 vCPUs (AMD EPYC)."]}